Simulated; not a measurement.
{"formula": "Ca3Pd4Si4", "space_group": "I-43m", "property": "plasma frequency and Fermi velocity", "method": {"name": "r²SCAN", "program": "The DFT code and BoltzTraP2 26.3.1", "known_error": "In our tests on 28 metals, its plasma frequencies missed the measured ones by 13% in the median and were mostly too high, most of all in the magnets Fe and FeSn, at 1.7 and 2.6 times the measured."}, "notes": ["BoltzTraP2 interpolated the bands from 104 irreducible k-points. The sums over the Fermi surface are at 300 K, without spin–orbit coupling. The plasma frequency is Drude's, unscreened. All electrons are taken to have one mean free path λ, which isn't calculated. Correlations that make electrons heavier are left out."], "structure": {"cell": {"a": 7.536}, "sites": [["Ca", "6b", 0, 0.5, 0.5], ["Pd", "8c", 0.1422, 0.1422, 0.1422], ["Si", "8c", 0.3181, 0.3181, 0.3181]], "relaxed_in": "r²SCAN", "starting_structure": "a calculated one from the Alexandria database"}, "values": {"plasma_frequency_eV": 3.8, "rms_fermi_velocity_1e5_m_per_s": 5.04, "resistivity_times_mean_free_path_1e-16_ohm_m2": 18.0}, "ground_state": {"method": "r²SCAN", "program": "dft", "energy_above_hull_meV_per_atom": 89, "magnetic_order": "none"}, "notes_on_the_results": {"notes": ["On their own k-mesh, these sums have 0.42 states per eV and atom at the Fermi level.", "The remaining notes are on the crystal's structure and ground state.", "Another structure of this formula, one from Alexandria in space group Immm, lies 71 meV per atom below the crystal."]}, "run_times": {"this_property": ["r²SCAN single point with band energies, 2 runs (11 atoms, 6×6×6 k-mesh): 22 s (bands at 20 k-points) and 33 s (bands at 47 k-points) on 4 vCPUs (Intel Xeon).", "r²SCAN single point with band energies, 3 runs (11 atoms, 6×6×6 k-mesh): from 15 s (bands at 104 k-points) to 40 s (bands at 320 k-points) on 16 vCPUs (Intel Xeon), summing to 85 s.", "BoltzTraP2, band interpolation and Boltzmann transport, 3 runs (11 atoms, 4 bands): from 3 s (20 irreducible k-points) to 3 s (104 irreducible k-points) on 4 vCPUs (AMD EPYC), summing to 9 s.", "Together these used 27 vCPU-minutes."]}}